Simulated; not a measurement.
{"formula": "Ba2TeSe", "space_group": "R3m", "property": "refractive index and optical absorption", "method": {"name": "r²SCAN+rVV10 by independent particles, moved to HSE06's gap, without excitons, local fields, phonons or spin–orbit coupling", "program": "dft", "known_error": "In our tests on 54 crystals with direct gaps over 1.2 eV, it missed the refractive index measured below the gap by 3% on average, while Abbe numbers were about a quarter too high, and absorption near the edge was often only half the measured."}, "notes": ["The onsets share the error of HSE06's gap. In our tests on 150 semiconductors to which it gave 1 to 4 eV, HSE06 missed the measured gap by 0.3 eV on average, and was up to about 1 eV too narrow in ionic ones.", "Coordinates of k are in the reciprocal axes of the conventional cell.", "The remaining notes are on the crystal's structure and ground state.", "The gap in r²SCAN+rVV10 is typically 20 to 30% too narrow, by our tests.", "With spin–orbit coupling a gap in r²SCAN+rVV10 is usually too narrow, so it needn't be nearer the real one than the gap without."], "caution": "Some of these results are doubtful; see the notes after them.", "structure": {"cell": {"a": 4.686, "c": 24.909}, "sites": [["Ba", "3a", 0, 0, 0], ["Ba", "3a", 0, 0, 0.1599], ["Te", "3a", 0, 0, 0.5794], ["Se", "3a", 0, 0, 0.7478]], "relaxed_in": "r²SCAN+rVV10", "starting_structure": "a calculated one from the Alexandria database"}, "values": {"refractive_index_at_long_wavelengths": 2.28, "electronic_permittivity": 5.19, "refractive_index_at_589_nm": 2.44, "refractive_index_at_589_nm_by_polarisation": {"across c": 2.41, "along c": 2.51}, "birefringence_at_long_wavelengths": 0.08, "birefringence_at_589_nm": 0.106, "abbe_number": 8.9, "onset_of_direct_absorption_at_1_per_μm_eV": 2.97, "onset_above_band_gap_eV": 0.29, "onset_of_direct_absorption_at_10_per_μm_eV": 3.16, "direct_absorption_at_589_nm_per_μm": 0, "efficiency_of_an_ideal_solar_cell_0.5_μm_thick_by_direct_absorption_percent": 4.3}, "ground_state": {"method": "r²SCAN+rVV10", "program": "dft", "energy_above_hull_meV_per_atom": 102, "magnetic_order": "none"}, "notes_on_the_results": {"notes": ["Every transition is moved up by 0.48 eV, which makes the least direct gap 2.97 eV, as in HSE06. The band gap in HSE06 is 2.68 eV, and without phonons nothing is absorbed between the two.", "The transition across r²SCAN+rVV10's least direct gap, at the zone-boundary point k = (0, 0.5, 1), is allowed: its Kane energy 2|p|²/m is 1.62 eV, as a mean over polarisations (2.4 across c and 0.00 along c).", "The polarisations' onsets lie close together: their spread, from where one reaches 1 per μm to where all do, is 0.06 eV.", "Up to 10 eV, the mean ε₂, smoothed by 0.1 eV, has peaks of 3.9 at 3.7 eV and 9.8 at 6.5 eV.", "Sunlight (AM1.5G) offers 4.2 mA/cm² above the band gap of 2.68 eV, of which a film 500 nm thick on a mirror, with no reflection at its front, absorbs 2.0 by direct transitions. With only the radiative loss of a perfect absorber with that gap, a film's efficiency would be 4.3%.", "Spin–orbit coupling, which is left out, narrows the least direct gap by 0.16 eV, and may move the onsets by as much.", "The remaining notes are on the crystal's structure and ground state.", "Another structure of this formula, one from Alexandria in space group R-3m, lies 90 meV per atom below the crystal."]}, "run_times": {"this_property": ["HSE06 single point with band energies (4 atoms, 64 k-points, bands at 1 k-point): 10 s on 16 vCPUs (Intel Xeon).", "r²SCAN+rVV10 single point with independent-particle optics (4 atoms, 108 k-points, 64 bands, k·p interpolation between the k-points): 39 s on 4 vCPUs (Intel Xeon).", "r²SCAN+rVV10 single point with independent-particle optics (4 atoms, 108 k-points, 1 k-point for the optics, 20 empty bands): 32 s on 4 vCPUs (Intel Xeon).", "Together these used 7.4 vCPU-minutes."]}}